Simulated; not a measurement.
{"material": "amorphous SiO₂/largely crystalline HfO₂ with an oxide layer of 75% P and 25% Y", "family": "dipole layers between amorphous silica and largely crystalline hafnia", "design": {"dopant": "P", "codopant": "Y", "share": 25}, "added_cations_1e14_per_cm2": {"P": 5.44, "Y": 1.81}, "method": "Learned potentials made this structure. NEP89 quenched the two films, and PET-MAD relaxed them, and then, with every mass set to 25 u, melted the middle of the stack at 5000 K, held it at 3200 K for 4.5 ps, cooled it to 1400 K in 9 ps and then to 100 K, and relaxed it. r²SCAN at 500 eV (PAW, Γ point, dipole correction) then relaxed it for up to 12 steps, towards 0.12 eV/Å. Atoms tagged 0 stayed where the potentials put them, and those tagged 2 moved as one body. The undoped stacks' and crystalline oxides' values were calculated beforehand in the DFT code, with the same PAW files. A threshold shift is the vacuum step of a blank, which is the same stack with a layer of HfO₂, less this stack's. Each film's order is measured by the strongest Bragg peak of its outermost 12 cations, which is 1 in a perfect crystal. With only that many atoms, even a glass has a sizeable peak by chance. They are mostly atoms that are held during the melt, so either film can be less ordered nearer the layer. A cell counts only if a chain of bonds to oxygen joins the silica to the hafnia. By our own rule, a bond is within 1.25 times the sum of two covalent radii, or 3.1 Å for Ag, Cd, Hg, Tl, Pb, Bi and Po. This test wasn't applied to the blank's cells, or to those of the check against measurements. In trials with P alone, no chain of bonds joined the silica to the hafnia in 3 of 16 cells. The shift of such a cell is that of two separate faces with the oxide between them, and not of a bonded gate stack.", "check_against_measurements": "This method missed its check: for six elements, differences between mean shifts were 0.32 V off, where 0.25 was allowed and predicting no change gives 0.44. That supports a large change's direction, and not its size. The other quantities are unchecked. No measured shift was compared for P. Measured with Y alone, in other stacks: −0.14 V for 0.1 nm of its oxide, and −0.22 V for 0.7 nm (Zheng et al., IEEE Transactions on Electron Devices, 2022).", "limits": "There is no silicon channel, gate metal or fixed charge, and the layer was put at the interface by hand. The potentials have no explicit long-range electrostatics. PET-MAD's energies favour large dipoles more than r²SCAN's do, so it probably exaggerates differences between layers. The slab's free faces can set its gap. The melt's height is fixed by an assumed volume for each oxide, which the added thickness mostly repeats.", "zero_of_the_shifts": "The blank only adds HfO₂ to HfO₂, which should shift nothing, yet its vacuum step lies 0.26 ± 0.05 V from that of the stack with no layer, for an unknown cause. So the zero of these shifts is unsure by about that much, and those from the blank were mostly more negative than the measured ones.", "threshold_shift_of_all_cells_V": {"mean": -0.42, "standard_error": 0.111, "cells": 114, "mean_from_the_stack_with_no_layer": -0.139}, "r2SCAN": {"vacuum_step_hafnia_less_silica_eV": -1.975, "slab_gap_eV": 4.201, "highest_filled_state_shares": {"Si": 0.04, "O": 0.95, "Hf": 0.0, "P": 0.0, "Y": 0.0}, "lowest_empty_state_shares": {"Si": 0.0, "O": 0.39, "Hf": 0.61, "P": 0.0, "Y": 0.0}, "threshold_shift_V": 0.109, "largest_force_left_eV_per_angstrom": 0.064, "dopants": {"P": {"effective_coordination_number": 3.95, "oxygen_bond_angstrom": 1.536, "share_of_its_oxygens_on_Si": 0.17, "share_of_its_oxygens_on_Hf": 0.65}, "Y": {"effective_coordination_number": 5.21, "oxygen_bond_angstrom": 2.263, "share_of_its_oxygens_on_Si": 0.1, "share_of_its_oxygens_on_Hf": 0.6}}, "strongest_Bragg_peak_of_the_outermost": {"Hf": 1.0, "Si": 0.61}, "fewest_bonds_to_cut_to_part_the_films": 5, "Si_O_Si_bridges": 46, "oxygens_on_one_Si": 5, "O_O_bonds": 0}, "structure_from_the_learned_potentials": {"cell_angstrom": [10.5, 10.5, 30.0], "elements": "Si O O O O Si O Si O O O O O O O O Si O O O O Si Si O Si Si Si Si O O O O O O O O O Si O O O Si Si O O O Si O Si Si Si Si O O Si O O O O O O O Si Si O O Si Si O Si O O O O O O O Hf O O O O O O Hf Hf Hf Hf Hf Hf Hf O O Hf Hf Hf Hf Hf Hf Hf Hf Hf Hf O O O O O Hf O O O Hf O O Hf O O O O O O O O O O O O O Hf O O Hf O O O O O Hf O O O O O P O O O P O O Y O O P O O O Y P O O O P O O P O O O", "tags": "00000110011001011111111110001000100000011011111001110100100101001111111022111212111212111222212111111221221221112122111222122212221122221112211211111111111111111111111111", "positions_angstrom": [[9.438, 1.567, 7.266], [3.667, 6.087, 7.426], [10.252, 8.343, 5.646], [7.912, 2.169, 7.419], [0.241, 3.894, 8.547], [0.446, 7.574, 12.062], [4.713, 1.121, 13.863], [0.986, 3.529, 7.174], [6.335, 0.138, 7.181], [6.585, 5.272, 11.321], [3.539, 7.638, 14.264], [3.45, 8.221, 8.949], [4.907, 9.695, 5.289], [0.953, 1.986, 10.794], [9.073, 8.654, 8.145], [0.645, 3.56, 12.97], [10.199, 4.74, 12.343], [6.464, 10.396, 10.536], [0.168, 4.915, 10.813], [10.078, 1.071, 16.214], [2.055, 7.366, 12.079], [5.58, 6.519, 11.1], [7.108, 9.058, 11.197], [10.336, 6.271, 12.885], [9.796, 4.773, 9.469], [6.342, 1.71, 7.536], [2.511, 9.424, 8.359], [1.383, 8.343, 5.849], [0.14, 8.915, 12.854], [2.467, 2.821, 7.296], [5.47, 8.047, 7.229], [5.261, 2.635, 6.72], [6.863, 2.544, 11.38], [9.355, 0.16, 6.486], [1.267, 4.969, 6.5], [10.402, 2.577, 6.41], [9.43, 6.233, 8.886], [3.481, 10.419, 5.701], [10.253, 1.352, 8.66], [1.719, 10.279, 9.471], [5.279, 6.536, 9.498], [2.72, 5.62, 6.179], [3.876, 1.749, 12.681], [8.397, 4.021, 9.827], [5.867, 1.934, 9.057], [4.318, 6.162, 12.068], [0.888, 2.032, 12.408], [7.583, 8.795, 5.9], [6.082, 9.27, 6.365], [5.962, 1.436, 10.574], [3.137, 6.67, 13.001], [9.274, 7.729, 9.448], [2.229, 6.995, 5.415], [9.897, 10.382, 10.881], [9.071, 9.065, 6.557], [2.196, 9.582, 5.13], [10.19, 1.148, 12.994], [1.453, 8.596, 7.455], [3.56, 4.339, 5.513], [7.897, 8.048, 10.207], [3.37, 10.364, 7.341], [10.5, 7.772, 10.515], [4.518, 7.212, 8.238], [3.714, 2.834, 6.2], [8.052, 9.591, 12.358], [8.667, 4.208, 12.432], [9.581, 10.147, 12.605], [7.579, 3.998, 11.235], [2.56, 3.082, 15.007], [0.433, 0.686, 9.955], [4.471, 1.464, 11.221], [3.457, 1.497, 5.27], [0.3, 9.839, 22.843], [3.804, 2.065, 23.051], [0.661, 4.561, 19.661], [5.838, 3.165, 21.178], [0.125, 2.296, 18.552], [7.303, 0.592, 24.432], [2.028, 3.173, 21.217], [7.299, 9.838, 22.845], [0.209, 9.766, 18.506], [4.436, 5.524, 18.912], [2.734, 4.112, 17.562], [5.551, 6.999, 24.863], [7.613, 4.837, 20.786], [3.802, 0.591, 24.43], [0.297, 9.608, 20.637], [4.412, 6.789, 20.523], [1.973, 9.567, 17.361], [2.051, 8.43, 23.327], [9.052, 3.183, 23.347], [9.05, 4.557, 24.816], [2.053, 1.742, 24.867], [8.93, 8.136, 18.406], [5.552, 8.429, 23.327], [7.158, 9.333, 20.632], [9.269, 0.817, 18.194], [0.234, 2.488, 20.547], [4.865, 4.976, 16.98], [2.741, 4.254, 19.569], [3.398, 10.143, 20.714], [7.301, 5.849, 24.442], [3.801, 5.85, 24.441], [5.238, 8.602, 21.09], [9.051, 6.998, 24.862], [5.55, 9.804, 24.794], [0.027, 7.584, 19.628], [2.049, 4.557, 24.816], [5.552, 3.181, 23.348], [1.711, 0.654, 20.646], [8.823, 6.53, 17.288], [9.627, 0.785, 20.33], [0.301, 5.848, 24.44], [6.889, 5.057, 16.75], [3.799, 4.589, 22.862], [0.302, 0.592, 24.43], [8.996, 8.849, 21.273], [5.341, 0.671, 20.66], [5.614, 0.512, 17.36], [0.3, 4.59, 22.861], [5.551, 4.557, 24.816], [7.302, 4.591, 22.861], [5.873, 5.832, 21.14], [0.302, 2.068, 23.052], [9.054, 9.802, 24.795], [2.05, 6.998, 24.861], [2.514, 5.326, 13.757], [3.802, 7.313, 23.046], [0.3, 7.312, 23.044], [9.052, 8.428, 23.328], [9.007, 6.043, 21.262], [9.008, 3.3, 21.233], [2.053, 3.181, 23.347], [9.052, 1.741, 24.869], [7.301, 7.312, 23.044], [7.303, 2.067, 23.053], [4.711, 6.946, 16.369], [3.236, 9.315, 18.954], [0.417, 6.08, 20.897], [5.554, 1.742, 24.87], [2.052, 9.804, 24.796], [2.079, 8.614, 21.254], [3.778, 9.356, 16.024], [3.797, 9.838, 22.842], [3.593, 7.833, 15.817], [9.081, 10.072, 14.372], [4.002, 2.489, 19.58], [2.581, 5.969, 20.711], [5.337, 2.14, 20.189], [0.656, 9.382, 15.727], [7.855, 10.068, 18.966], [4.067, 1.122, 15.85], [7.772, 1.866, 17.149], [4.513, 4.602, 15.004], [8.334, 5.047, 17.339], [2.31, 7.557, 16.586], [2.308, 1.376, 12.863], [3.869, 3.428, 12.878], [0.931, 2.977, 16.648], [3.35, 4.083, 14.176], [9.388, 4.204, 16.658], [6.466, 2.219, 19.092], [8.1, 4.656, 18.821], [9.83, 10.116, 15.657], [5.379, 2.869, 16.916], [2.222, 0.978, 16.95], [6.325, 1.818, 17.546], [5.955, 8.003, 11.672], [8.876, 9.54, 16.774], [7.365, 7.683, 19.51]]}, "structure_after_r2SCAN": {"cell_angstrom": [10.5, 10.5, 30.0], "elements": "Si O O O O Si O Si O O O O O O O O Si O O O O Si Si O Si Si Si Si O O O O O O O O O Si O O O Si Si O O O Si O Si Si Si Si O O Si O O O O O O O Si Si O O Si Si O Si O O O O O O O Hf O O O O O O Hf Hf Hf Hf Hf Hf Hf O O Hf Hf Hf Hf Hf Hf Hf Hf Hf Hf O O O O O Hf O O O Hf O O Hf O O O O O O O O O O O O O Hf O O Hf O O O O O Hf O O O O O P O O O P O O Y O O P O O O Y P O O O P O O P O O O", "tags": "00000110011001011111111110001000100000011011111001110100100101001111111022111212111212111222212111111221221221112122111222122212221122221112211211111111111111111111111111", "positions_angstrom": [[9.438, 1.567, 7.266], [3.667, 6.087, 7.426], [10.252, 8.343, 5.646], [7.912, 2.169, 7.419], [0.241, 3.894, 8.547], [0.554, 7.584, 12.052], [4.792, 1.046, 13.886], [0.986, 3.529, 7.174], [6.335, 0.138, 7.181], [6.689, 5.355, 11.315], [3.738, 7.652, 14.352], [3.45, 8.221, 8.949], [4.907, 9.695, 5.289], [0.988, 2.009, 10.794], [9.073, 8.654, 8.145], [0.733, 3.624, 12.971], [10.248, 4.771, 12.343], [6.64, 10.462, 10.603], [0.195, 4.926, 10.807], [10.488, 1.151, 16.329], [2.153, 7.346, 12.213], [5.67, 6.592, 11.104], [7.263, 9.128, 11.293], [10.383, 6.306, 12.865], [9.813, 4.778, 9.471], [6.342, 1.71, 7.536], [2.511, 9.424, 8.359], [1.383, 8.343, 5.849], [0.248, 8.938, 12.827], [2.467, 2.821, 7.296], [5.47, 8.047, 7.229], [5.261, 2.635, 6.72], [6.87, 2.612, 11.402], [9.355, 0.16, 6.486], [1.267, 4.969, 6.5], [10.402, 2.577, 6.41], [9.43, 6.233, 8.886], [3.481, 10.419, 5.701], [10.253, 1.352, 8.66], [1.728, 10.287, 9.473], [5.314, 6.586, 9.512], [2.72, 5.62, 6.179], [3.981, 1.75, 12.724], [8.431, 4.013, 9.843], [5.887, 1.918, 9.068], [4.445, 6.228, 12.112], [0.964, 2.096, 12.408], [7.583, 8.795, 5.9], [6.082, 9.27, 6.365], [6.028, 1.462, 10.594], [3.287, 6.687, 13.094], [9.382, 7.744, 9.453], [2.229, 6.995, 5.415], [9.935, 10.413, 10.917], [9.071, 9.065, 6.557], [2.196, 9.582, 5.13], [10.279, 1.201, 13.011], [1.453, 8.596, 7.455], [3.56, 4.339, 5.513], [8.108, 8.121, 10.351], [3.37, 10.364, 7.341], [10.668, 7.756, 10.475], [4.518, 7.212, 8.238], [3.714, 2.834, 6.2], [8.145, 9.667, 12.525], [8.725, 4.221, 12.445], [9.706, 10.188, 12.65], [7.625, 4.039, 11.252], [2.87, 3.085, 15.105], [0.454, 0.71, 9.959], [4.543, 1.441, 11.255], [3.457, 1.497, 5.27], [0.729, 10.002, 23.01], [4.233, 2.228, 23.218], [1.097, 4.721, 19.8], [6.288, 3.295, 21.323], [0.569, 2.414, 18.693], [7.732, 0.755, 24.599], [2.455, 3.35, 21.364], [7.728, 10.001, 23.012], [0.646, 9.892, 18.663], [4.881, 5.632, 18.965], [3.168, 4.193, 17.665], [5.98, 7.162, 25.03], [8.051, 5.008, 20.954], [4.231, 0.754, 24.597], [0.733, 9.761, 20.799], [4.873, 6.954, 20.531], [2.38, 9.61, 17.506], [2.48, 8.593, 23.494], [9.481, 3.346, 23.514], [9.479, 4.72, 24.984], [2.482, 1.905, 25.034], [9.354, 8.248, 18.564], [5.981, 8.592, 23.494], [7.596, 9.446, 20.806], [9.7, 0.933, 18.344], [0.67, 2.647, 20.692], [5.256, 5.031, 17.039], [3.172, 4.403, 19.674], [3.839, 10.249, 20.857], [7.73, 6.012, 24.609], [4.23, 6.012, 24.608], [5.657, 8.753, 21.245], [9.48, 7.161, 25.03], [5.979, 9.966, 24.961], [0.456, 7.713, 19.778], [2.478, 4.72, 24.983], [5.981, 3.344, 23.515], [2.172, 0.789, 20.794], [9.215, 6.644, 17.453], [10.08, 0.936, 20.494], [0.73, 6.011, 24.607], [7.299, 5.138, 16.908], [4.228, 4.752, 23.029], [0.731, 0.755, 24.598], [9.441, 8.988, 21.439], [5.75, 0.828, 20.806], [6.048, 0.583, 17.486], [0.729, 4.753, 23.028], [5.98, 4.72, 24.983], [7.731, 4.754, 23.028], [6.281, 5.983, 21.242], [0.731, 2.23, 23.219], [9.483, 9.965, 24.962], [2.479, 7.161, 25.028], [2.763, 5.312, 13.874], [4.23, 7.476, 23.213], [0.729, 7.475, 23.211], [9.481, 8.591, 23.495], [9.465, 6.194, 21.423], [9.448, 3.46, 21.398], [2.482, 3.344, 23.514], [9.481, 1.904, 25.036], [7.73, 7.475, 23.212], [7.732, 2.23, 23.22], [5.08, 6.971, 16.363], [3.657, 9.356, 19.116], [0.88, 6.226, 21.055], [5.983, 1.905, 25.037], [2.481, 9.967, 24.963], [2.494, 8.754, 21.424], [4.16, 9.373, 16.101], [4.226, 10.0, 23.01], [3.93, 7.859, 15.891], [9.418, 10.098, 14.533], [4.424, 2.658, 19.731], [3.056, 6.131, 20.799], [5.76, 2.292, 20.326], [1.016, 9.432, 15.891], [8.303, 10.208, 19.173], [4.479, 1.135, 15.937], [8.191, 1.968, 17.295], [4.826, 4.603, 15.071], [8.738, 5.154, 17.501], [2.699, 7.595, 16.75], [2.394, 1.492, 12.877], [4.123, 3.425, 12.959], [1.326, 3.063, 16.769], [3.645, 4.09, 14.264], [9.803, 4.319, 16.829], [6.854, 2.354, 19.199], [8.518, 4.777, 18.988], [10.198, 10.19, 15.791], [5.796, 2.927, 16.98], [2.673, 1.003, 17.088], [6.736, 1.904, 17.66], [6.075, 8.069, 11.675], [9.266, 9.665, 16.961], [7.791, 7.801, 19.682]]}, "notes_on_the_results": {"note": "This is one small cell. Its step scatters from cell to cell by 0.6 to 1.2 V, depending on the layer, so only the mean of many is a prediction. A state's shares are as the DFT code divides it among the atoms, and another division would give other shares. In 26 of the 114 cells in the mean, cutting 3 bonds or fewer would part the two films. The other 88 have a mean shift of −0.44 ± 0.13 V."}, "run_times": ["melt and quench of 2 cells with the learned potential PET-MAD, 64 runs (170 atoms): 2,610 to 5,539 s each on 4 vCPUs (AMD EPYC, Intel Xeon).", "r²SCAN relaxation, 128 runs (170 atoms): 126 to 662 s each on 16 vCPUs (AMD EPYC, Intel Xeon).", "HSE06 single point, 3 runs (170 atoms): 481 to 887 s each on 16 vCPUs (AMD EPYC, Intel Xeon)."]}